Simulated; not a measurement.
{"formula": "Ba3(PO4)2", "space_group": "R-3m", "property": "spin–orbit splittings at the band edges", "method": {"name": "r²SCAN with spin–orbit coupling", "program": "dft", "known_error": "In our tests on 11 semiconductors with no atom heavier than tellurium, r²SCAN's split-off energies were typically 5% under the measured ones (in Carrier and Wei, arXiv:cond-mat/0403409), while its gaps are usually too narrow, and its spin splittings have had only one test against measurement (Sakano et al., arXiv:1205.3005)."}, "notes": ["The bands, and so the gap, were made self-consistent with spin–orbit coupling, with no atom moved.", "The crystal has an inversion, which with time reversal keeps every level twofold, so no band's spins are split.", "Coordinates of k are in the reciprocal axes of the conventional cell.", "The remaining notes are on the crystal's structure and ground state.", "The gap in r²SCAN is typically 20 to 30% too narrow, by our tests."], "values": {"r²SCAN_gap_without_the_coupling_eV": 5.94, "r²SCAN_gap_with_the_coupling_eV": 5.92, "valence_top_at": "zone-boundary point k = (0, 0, 1.5)", "conduction_bottom_at": "near k = (0, 0.16, 1.48)", "valence_spin_splitting_meV": 0, "valence_spin_splitting_coefficient_α_eV_Å": 0, "conduction_spin_splitting_meV": 0, "conduction_spin_splitting_coefficient_α_eV_Å": 0}, "structure": {"cell": {"a": 5.612, "c": 21.065}, "sites": [["Ba", "3a", 0, 0, 0], ["Ba", "6c", 0, 0, 0.2088], ["P", "6c", 0, 0, 0.4075], ["O", "6c", 0, 0, 0.3345], ["O", "18h", 0.1501, 0.8499, 0.5674]], "relaxed_in": "r²SCAN", "starting_structure": "a measured one from the Crystallography Open Database"}, "ground_state": {"method": "r²SCAN", "program": "dft", "energy_above_hull_meV_per_atom": 0, "magnetic_order": "none"}, "notes_on_the_results": {"notes": ["Without the coupling, neither edge is a threefold level that lies clear of the other bands, so no split-off energy is given."]}, "run_times": {"this_property": ["r²SCAN+SOC single point with band energies (13 atoms, 4×4×4 k-mesh, with a search for the band edges): 45 s on 16 vCPUs (AMD EPYC)."]}}